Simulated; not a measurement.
{"material": "amorphous Al₂Hf₂O₇ on GaN", "family": "amorphous insulators on GaN and silicon carbide", "design": {"channel": "GaN", "host": "Hf", "guest": "Al", "share": 0.5, "nitrogen": 0}, "what": "one periodic stack of amorphous Al₂Hf₂O₇ and GaN(0001), with two interfaces", "formula": "Al20Ga120Hf20H18N120O79", "method": "Quenched from the melt with the learned potential PET-MAD, and partly relaxed in r²SCAN with the channel's inner planes held. The barriers use this stack's line-up, HSE06 edges for the channel, and dielectric-dependent PBE0 edges for the vibrating glass. The channel is two mirrored halves, whose backs are capped with hydrogen and face each other across a gap.", "check_against_measurements": {"summary": "Barriers for holes were compared with 18 photoemission values from three groups, mostly of simple oxides on GaN. A change of insulator within one group's values was 0.63 eV off, against 1.03 eV for predicting no change, but among the metal oxides alone it was hardly better than predicting no change. Barriers for electrons failed the same check (1.6 eV off, no better than no change), and oxynitrides, the interface's own dipole and the other properties are unchecked.", "properties": {"barrier for holes": {"bar": "missed, with an error in a change of 0.63 eV, where 0.5 was allowed and predicting no change gives 1.03", "least_change_taken_as_resolved": "0.65 eV"}}, "failed": {"barrier for electrons": "an error in a change of 1.63 eV, against a bar of 0.50 and 1.60 for predicting no change"}}, "known_limit": "Against 12 measured cases on GaN and SiC, ten of this method's conduction edges were within about 0.8 eV, as often high as low. MgO's was about 3 eV too low, and that of an oxide of Al and Ti 1.5 eV too high. So a change in the barrier for electrons between insulators was no better than predicting none.", "caveats": ["By our own rule, a cell is partly crystallised if its cations' strongest Bragg peak is over half a perfect crystal's. Glassy ones have 0.15 to 0.4 of it, and some lie between.", "The hybrid's gaps of these glasses can miss those of real films by about 2 eV either way. Silica's is 9.9 eV against a measured 8.9 (Afanas'ev and Stesmans, 2000), and MgO's barriers on GaN are 2.3 eV for holes and 0.1 for electrons, against a measured 1.2 and 2.8 (Supardan and colleagues, 2019)."], "against_photoemission": "This very pair wasn't compared. In the check's Al₂O₃ on GaN, the insulator's conduction edge over the channel's valence edge is 0.13 eV above the median of 3 series of measurements (whose values span 0.8 eV), and the barrier for holes is within 0.1 eV of the median of 2 series of measurements (whose values span 0.8 eV). In the check's Al₀.₆₄Ti₀.₃₆O₁.₆₈ on GaN, the insulator's conduction edge over the channel's valence edge is 1.55 eV above one group's measured value, and the barrier for holes is 0.66 eV above one group's measured value. In the check's HfO₂ on GaN, the barrier for holes is 0.31 eV above the median of 2 series of measurements (whose values span 1.3 eV). This design may miss by another amount.", "quench_ps": 13.8, "partly_crystallised": false, "strongest_bragg_peak_of_the_cations": 0.311, "barriers_ev": {"electrons": 2.363, "holes": 1.125}, "r2scan_gap_at_one_k_point_ev": 2.214, "largest_force_left_ev_angstrom": 0.089, "structure_from_learned_potential": {"lattice_angstrom": [[9.567, 5.524, 0.0], [-9.567, 5.524, 0.0], [0.0, 0.0, 44.241]], "sites_fractional": [["Ga", 0.0064, 0.4986, 0.6343], ["Ga", 0.1656, 0.8285, 0.634], ["Ga", 0.0035, 0.9964, 0.6343], ["Ga", 0.1688, 0.332, 0.6316], ["Ga", 0.3402, 0.6743, 0.6339], ["Ga", 0.3383, 0.166, 0.6299], ["Ga", 0.5044, 0.4997, 0.6351], ["Ga", 0.6689, 0.8275, 0.6362], ["Ga", 0.5109, 0.0023, 0.6349], ["Ga", 0.6677, 0.3336, 0.6327], ["Ga", 0.8297, 0.6692, 0.6312], ["Ga", 0.8412, 0.1714, 0.6351], ["N", 0.1697, 0.6661, 0.6193], ["N", 0.3373, 0.9947, 0.6209], ["N", 0.1669, 0.1629, 0.6183], ["N", 0.3375, 0.5031, 0.6214], ["N", 0.5078, 0.836, 0.6194], ["N", 0.5039, 0.3358, 0.6181], ["N", 0.6616, 0.6636, 0.6178], ["N", 0.8359, 0.9991, 0.6225], ["N", 0.6739, 0.1697, 0.6193], ["N", 0.8384, 0.5024, 0.6212], ["N", 0.004, 0.8335, 0.6185], ["N", 0.0032, 0.3337, 0.6183], ["Ga", 0.1671, 0.6665, 0.5754], ["Ga", 0.3341, 0.9982, 0.5757], ["Ga", 0.1658, 0.1657, 0.5747], ["Ga", 0.3348, 0.5012, 0.576], ["Ga", 0.5015, 0.8338, 0.5757], ["Ga", 0.5011, 0.3348, 0.5746], ["Ga", 0.6651, 0.6666, 0.5748], ["Ga", 0.8331, 0.9995, 0.5766], ["Ga", 0.6675, 0.1666, 0.5755], ["Ga", 0.8344, 0.5003, 0.5758], ["Ga", 0.0011, 0.834, 0.5749], ["Ga", 0.9997, 0.3332, 0.5749], ["N", 0.0, 0.5, 0.561], ["N", 0.1667, 0.8333, 0.561], ["N", 0.0, 0.0, 0.561], ["N", 0.1667, 0.3333, 0.561], ["N", 0.3333, 0.6667, 0.561], ["N", 0.3333, 0.1667, 0.561], ["N", 0.5, 0.5, 0.561], ["N", 0.6667, 0.8333, 0.561], ["N", 0.5, 0.0, 0.561], ["N", 0.6667, 0.3333, 0.561], ["N", 0.8333, 0.6667, 0.561], ["N", 0.8333, 0.1667, 0.561], ["Ga", 0.0, 0.5, 0.5168], ["Ga", 0.1667, 0.8333, 0.5168], ["Ga", 0.0, 0.0, 0.5168], ["Ga", 0.1667, 0.3333, 0.5168], ["Ga", 0.3333, 0.6667, 0.5168], ["Ga", 0.3333, 0.1667, 0.5168], ["Ga", 0.5, 0.5, 0.5168], ["Ga", 0.6667, 0.8333, 0.5168], ["Ga", 0.5, 0.0, 0.5168], ["Ga", 0.6667, 0.3333, 0.5168], ["Ga", 0.8333, 0.6667, 0.5168], ["Ga", 0.8333, 0.1667, 0.5168], ["N", 0.1667, 0.6667, 0.5023], ["N", 0.3333, 1.0, 0.5023], ["N", 0.1667, 0.1667, 0.5023], ["N", 0.3333, 0.5, 0.5023], ["N", 0.5, 0.8333, 0.5023], ["N", 0.5, 0.3333, 0.5023], ["N", 0.6667, 0.6667, 0.5023], ["N", 0.8333, 1.0, 0.5023], ["N", 0.6667, 0.1667, 0.5023], ["N", 0.8333, 0.5, 0.5023], ["N", 0.0, 0.8333, 0.5023], ["N", 1.0, 0.3333, 0.5023], ["Ga", 0.1667, 0.6667, 0.4581], ["Ga", 0.3333, 1.0, 0.4581], ["Ga", 0.1667, 0.1667, 0.4581], ["Ga", 0.3333, 0.5, 0.4581], ["Ga", 0.5, 0.8333, 0.4581], ["Ga", 0.5, 0.3333, 0.4581], ["Ga", 0.6667, 0.6667, 0.4581], ["Ga", 0.8333, 1.0, 0.4581], ["Ga", 0.6667, 0.1667, 0.4581], ["Ga", 0.8333, 0.5, 0.4581], ["Ga", 0.0, 0.8333, 0.4581], ["Ga", 1.0, 0.3333, 0.4581], ["N", 0.0, 0.5, 0.4436], ["N", 0.1667, 0.8333, 0.4436], ["N", 0.0, 0.0, 0.4436], ["N", 0.1667, 0.3333, 0.4436], ["N", 0.3333, 0.6667, 0.4436], ["N", 0.3333, 0.1667, 0.4436], ["N", 0.5, 0.5, 0.4436], ["N", 0.6667, 0.8333, 0.4436], ["N", 0.5, 0.0, 0.4436], ["N", 0.6667, 0.3333, 0.4436], ["N", 0.8333, 0.6667, 0.4436], ["N", 0.8333, 0.1667, 0.4436], ["Ga", 0.0, 0.5, 0.3994], ["Ga", 0.1667, 0.8333, 0.3994], ["Ga", 0.0, 0.0, 0.3994], ["Ga", 0.1667, 0.3333, 0.3994], ["Ga", 0.3333, 0.6667, 0.3994], ["Ga", 0.3333, 0.1667, 0.3994], ["Ga", 0.5, 0.5, 0.3994], ["Ga", 0.6667, 0.8333, 0.3994], ["Ga", 0.5, 0.0, 0.3994], ["Ga", 0.6667, 0.3333, 0.3994], ["Ga", 0.8333, 0.6667, 0.3994], ["Ga", 0.8333, 0.1667, 0.3994], ["N", 0.1667, 0.6667, 0.3849], ["N", 0.3333, 1.0, 0.3849], ["N", 0.1667, 0.1667, 0.3849], ["N", 0.3333, 0.5, 0.3849], ["N", 0.5, 0.8333, 0.3849], ["N", 0.5, 0.3333, 0.3849], ["N", 0.6667, 0.6667, 0.3849], ["N", 0.8333, 1.0, 0.3849], ["N", 0.6667, 0.1667, 0.3849], ["N", 0.8333, 0.5, 0.3849], ["N", 0.0, 0.8333, 0.3849], ["N", 1.0, 0.3333, 0.3849], ["H", 0.3333, 1.0, 0.3619], ["H", 0.1667, 0.1667, 0.3619], ["H", 0.3333, 0.5, 0.3619], ["H", 0.5, 0.8333, 0.3619], ["H", 0.6667, 0.6667, 0.3619], ["H", 0.6667, 0.1667, 0.3619], ["H", 0.8333, 0.5, 0.3619], ["H", 0.0, 0.8333, 0.3619], ["H", 1.0, 0.3333, 0.3619], ["Ga", 0.0009, 0.5006, 0.004], ["Ga", 0.1689, 0.8343, 0.0021], ["Ga", 0.9994, 0.9966, 0.9998], ["Ga", 0.1651, 0.3303, 0.9996], ["Ga", 0.3342, 0.6673, 0.0016], ["Ga", 0.3294, 0.1617, 0.9992], ["Ga", 0.4974, 0.4976, 0.9974], ["Ga", 0.6664, 0.8256, 0.9985], ["Ga", 0.4999, 0.0003, 0.996], ["Ga", 0.6704, 0.334, 0.0017], ["Ga", 0.8347, 0.6631, 0.0022], ["Ga", 0.832, 0.1649, 0.9992], ["N", 0.1711, 0.6698, 0.0166], ["N", 0.3381, 0.0011, 0.014], ["N", 0.1644, 0.1647, 0.0145], ["N", 0.3322, 0.497, 0.0142], ["N", 0.504, 0.8366, 0.0127], ["N", 0.4979, 0.3314, 0.0126], ["N", 0.664, 0.6596, 0.0144], ["N", 0.831, 0.9957, 0.0131], ["N", 0.6643, 0.161, 0.0141], ["N", 0.8341, 0.4991, 0.017], ["N", 0.0005, 0.8336, 0.0157], ["N", 0.9985, 0.3298, 0.0146], ["Ga", 0.1679, 0.6676, 0.0598], ["Ga", 0.3352, 0.0007, 0.0583], ["Ga", 0.1663, 0.1664, 0.0585], ["Ga", 0.3334, 0.4992, 0.0584], ["Ga", 0.5013, 0.8351, 0.0577], ["Ga", 0.4994, 0.3335, 0.0578], ["Ga", 0.6657, 0.6654, 0.0585], ["Ga", 0.8329, 0.9992, 0.0579], ["Ga", 0.666, 0.1648, 0.0582], ["Ga", 0.8332, 0.5, 0.06], ["Ga", 0.0002, 0.8338, 0.0592], ["Ga", 0.9998, 0.332, 0.0588], ["N", 0.0, 0.5, 0.0732], ["N", 0.1667, 0.8333, 0.0732], ["N", 0.0, 0.0, 0.0732], ["N", 0.1667, 0.3333, 0.0732], ["N", 0.3333, 0.6667, 0.0732], ["N", 0.3333, 0.1667, 0.0732], ["N", 0.5, 0.5, 0.0732], ["N", 0.6667, 0.8333, 0.0732], ["N", 0.5, 0.0, 0.0732], ["N", 0.6667, 0.3333, 0.0732], ["N", 0.8333, 0.6667, 0.0732], ["N", 0.8333, 0.1667, 0.0732], ["Ga", 0.0, 0.5, 0.1174], ["Ga", 0.1667, 0.8333, 0.1174], ["Ga", 0.0, 0.0, 0.1174], ["Ga", 0.1667, 0.3333, 0.1174], ["Ga", 0.3333, 0.6667, 0.1174], ["Ga", 0.3333, 0.1667, 0.1174], ["Ga", 0.5, 0.5, 0.1174], ["Ga", 0.6667, 0.8333, 0.1174], ["Ga", 0.5, 0.0, 0.1174], ["Ga", 0.6667, 0.3333, 0.1174], ["Ga", 0.8333, 0.6667, 0.1174], ["Ga", 0.8333, 0.1667, 0.1174], ["N", 0.1667, 0.6667, 0.1319], ["N", 0.3333, 1.0, 0.1319], ["N", 0.1667, 0.1667, 0.1319], ["N", 0.3333, 0.5, 0.1319], ["N", 0.5, 0.8333, 0.1319], ["N", 0.5, 0.3333, 0.1319], ["N", 0.6667, 0.6667, 0.1319], ["N", 0.8333, 1.0, 0.1319], ["N", 0.6667, 0.1667, 0.1319], ["N", 0.8333, 0.5, 0.1319], ["N", 0.0, 0.8333, 0.1319], ["N", 1.0, 0.3333, 0.1319], ["Ga", 0.1667, 0.6667, 0.1761], ["Ga", 0.3333, 1.0, 0.1761], ["Ga", 0.1667, 0.1667, 0.1761], ["Ga", 0.3333, 0.5, 0.1761], ["Ga", 0.5, 0.8333, 0.1761], ["Ga", 0.5, 0.3333, 0.1761], ["Ga", 0.6667, 0.6667, 0.1761], ["Ga", 0.8333, 1.0, 0.1761], ["Ga", 0.6667, 0.1667, 0.1761], ["Ga", 0.8333, 0.5, 0.1761], ["Ga", 0.0, 0.8333, 0.1761], ["Ga", 1.0, 0.3333, 0.1761], ["N", 0.0, 0.5, 0.1906], ["N", 0.1667, 0.8333, 0.1906], ["N", 0.0, 0.0, 0.1906], ["N", 0.1667, 0.3333, 0.1906], ["N", 0.3333, 0.6667, 0.1906], ["N", 0.3333, 0.1667, 0.1906], ["N", 0.5, 0.5, 0.1906], ["N", 0.6667, 0.8333, 0.1906], ["N", 0.5, 0.0, 0.1906], ["N", 0.6667, 0.3333, 0.1906], ["N", 0.8333, 0.6667, 0.1906], ["N", 0.8333, 0.1667, 0.1906], ["Ga", 0.0, 0.5, 0.2348], ["Ga", 0.1667, 0.8333, 0.2348], ["Ga", 0.0, 0.0, 0.2348], ["Ga", 0.1667, 0.3333, 0.2348], ["Ga", 0.3333, 0.6667, 0.2348], ["Ga", 0.3333, 0.1667, 0.2348], ["Ga", 0.5, 0.5, 0.2348], ["Ga", 0.6667, 0.8333, 0.2348], ["Ga", 0.5, 0.0, 0.2348], ["Ga", 0.6667, 0.3333, 0.2348], ["Ga", 0.8333, 0.6667, 0.2348], ["Ga", 0.8333, 0.1667, 0.2348], ["N", 0.1667, 0.6667, 0.2493], ["N", 0.3333, 1.0, 0.2493], ["N", 0.1667, 0.1667, 0.2493], ["N", 0.3333, 0.5, 0.2493], ["N", 0.5, 0.8333, 0.2493], ["N", 0.5, 0.3333, 0.2493], ["N", 0.6667, 0.6667, 0.2493], ["N", 0.8333, 1.0, 0.2493], ["N", 0.6667, 0.1667, 0.2493], ["N", 0.8333, 0.5, 0.2493], ["N", 0.0, 0.8333, 0.2493], ["N", 1.0, 0.3333, 0.2493], ["H", 0.3333, 1.0, 0.2723], ["H", 0.1667, 0.1667, 0.2723], ["H", 0.3333, 0.5, 0.2723], ["H", 0.5, 0.8333, 0.2723], ["H", 0.6667, 0.6667, 0.2723], ["H", 0.6667, 0.1667, 0.2723], ["H", 0.8333, 0.5, 0.2723], ["H", 0.0, 0.8333, 0.2723], ["H", 1.0, 0.3333, 0.2723], ["O", 0.8565, 0.9574, 0.9079], ["Al", 0.4065, 0.961, 0.9162], ["O", 0.8499, 0.7475, 0.8166], ["O", 0.8461, 0.3869, 0.723], ["O", 0.1934, 0.5027, 0.7197], ["O", 0.8206, 0.1562, 0.8995], ["O", 0.2508, 0.4184, 0.832], ["O", 0.5667, 0.7915, 0.9048], ["O", 0.7113, 0.338, 0.9624], ["O", 0.2114, 0.646, 0.8529], ["O", 0.3275, 0.2516, 0.8133], ["O", 0.0755, 0.1017, 0.8497], ["Hf", 0.7052, 0.9622, 0.8784], ["Al", 0.9192, 0.3311, 0.8843], ["Hf", 0.8129, 0.7756, 0.9289], ["O", 0.8021, 0.5445, 0.7699], ["O", 0.9977, 0.9903, 0.9573], ["O", 0.8331, 0.1608, 0.9568], ["Al", 0.1787, 0.1663, 0.6877], ["Al", 0.6023, 0.9535, 0.816], ["O", 0.0576, 0.3469, 0.9069], ["Al", 0.332, 0.5647, 0.7484], ["O", 0.078, 0.6595, 0.8024], ["Hf", 0.7971, 0.9758, 0.7681], ["O", 0.0713, 0.6091, 0.9129], ["O", 0.345, 0.6632, 0.96], ["Al", 0.4867, 0.6661, 0.9379], ["Hf", 0.2445, 0.7896, 0.7726], ["Al", 0.0447, 0.3442, 0.697], ["O", 0.533, 0.1843, 0.7235], ["Hf", 0.54, 0.093, 0.764], ["O", 0.9364, 0.0164, 0.8008], ["Al", 0.8408, 0.2493, 0.8169], ["O", 0.6007, 0.5274, 0.8067], ["O", 0.8632, 0.6683, 0.9612], ["O", 0.8693, 0.2186, 0.6764], ["O", 0.6286, 0.7991, 0.6778], ["O", 0.0349, 0.54, 0.964], ["O", 0.8687, 0.6763, 0.7152], ["Hf", 0.7112, 0.2105, 0.7013], ["O", 0.3415, 0.562, 0.9107], ["O", 0.3481, 0.7338, 0.6743], ["O", 0.3419, 0.8129, 0.7307], ["O", 0.5195, 0.6183, 0.8486], ["Al", 0.9735, 0.8109, 0.6886], ["O", 0.5553, 0.0834, 0.8938], ["O", 0.5189, 0.2634, 0.7768], ["O", 0.492, 0.6764, 0.7281], ["O", 0.2876, 0.2375, 0.7198], ["O", 0.791, 0.374, 0.8108], ["Al", 0.1498, 0.9835, 0.9378], ["Al", 0.6174, 0.4518, 0.7727], ["O", 0.5073, 0.0199, 0.9518], ["Al", 0.6709, 0.7125, 0.8235], ["O", 0.1613, 0.8418, 0.9605], ["O", 0.0497, 0.4943, 0.675], ["Al", 0.7645, 0.5017, 0.8836], ["Hf", 0.8778, 0.5781, 0.8147], ["O", 0.4705, 0.4933, 0.9544], ["O", 0.279, 0.6289, 0.7809], ["O", 0.0452, 0.9946, 0.678], ["Hf", 0.6714, 0.6734, 0.7082], ["Hf", 0.5163, 0.8548, 0.7043], ["O", 0.0126, 0.3061, 0.797], ["Al", 0.8932, 0.5561, 0.7373], ["O", 0.8185, 0.7434, 0.6678], ["Hf", 0.401, 0.686, 0.8727], ["O", 0.5356, 0.5006, 0.6768], ["Al", 0.3293, 0.1654, 0.7805], ["Al", 0.1814, 0.2665, 0.7453], ["O", 0.7192, 0.1091, 0.7857], ["Al", 0.9473, 0.9172, 0.8361], ["Hf", 0.3684, 0.3143, 0.928], ["O", 0.1549, 0.1312, 0.9107], ["O", 0.2569, 0.9752, 0.9061], ["Hf", 0.4878, 0.3212, 0.7016], ["O", 0.9701, 0.3662, 0.8471], ["O", 0.1106, 0.7837, 0.6758], ["O", 0.9193, 0.6009, 0.8611], ["O", 0.6554, 0.8378, 0.797], ["O", 0.3356, 0.1872, 0.6706], ["O", 0.7776, 0.8651, 0.852], ["Hf", 0.9799, 0.1484, 0.9276], ["O", 0.3143, 0.006, 0.7685], ["O", 0.161, 0.139, 0.7716], ["Hf", 0.1778, 0.6643, 0.7016], ["O", 0.3027, 0.4115, 0.7646], ["O", 0.5165, 0.2678, 0.9186], ["O", 0.6556, 0.7722, 0.9577], ["O", 0.5261, 0.8642, 0.8501], ["O", 0.586, 0.4798, 0.7337], ["O", 0.5626, 0.021, 0.6754], ["Hf", 0.1251, 0.2148, 0.8119], ["Hf", 0.6883, 0.2061, 0.9325], ["O", 0.7751, 0.8479, 0.7353], ["O", 0.0088, 0.8048, 0.9161], ["O", 0.0888, 0.8924, 0.8556], ["O", 0.376, 0.3723, 0.8862], ["O", 0.1493, 0.2978, 0.6725], ["O", 0.7373, 0.0951, 0.8399], ["O", 0.3649, 0.1546, 0.8605], ["O", 0.4559, 0.9214, 0.7923], ["O", 0.1525, 0.3282, 0.9569], ["O", 0.0289, 0.2182, 0.7252], ["Al", 0.019, 0.6801, 0.9447], ["O", 0.3286, 0.802, 0.8969], ["Hf", 0.167, 0.5099, 0.9352], ["Hf", 0.4443, 0.4032, 0.8441], ["Hf", 0.1422, 0.5055, 0.8184], ["O", 0.2917, 0.1414, 0.9582], ["O", 0.7966, 0.3723, 0.9003], ["O", 0.0799, 0.6733, 0.7408], ["Hf", 0.1274, 0.7567, 0.8805], ["Al", 0.5181, 0.2177, 0.8804], ["O", 0.6463, 0.0286, 0.7318], ["Al", 0.1929, 0.0661, 0.8744], ["O", 0.7257, 0.6143, 0.9032], ["O", 0.6438, 0.316, 0.6744], ["O", 0.6155, 0.3843, 0.8611]]}, "structure_after_r2scan": {"lattice_angstrom": [[9.567, 5.524, 0.0], [-9.567, 5.524, 0.0], [0.0, 0.0, 44.241]], "sites_fractional": [["Ga", 0.0049, 0.4992, 0.6344], ["Ga", 0.1639, 0.829, 0.6344], ["Ga", 0.0022, 0.9974, 0.6345], ["Ga", 0.1679, 0.3333, 0.6317], ["Ga", 0.3387, 0.6755, 0.6344], ["Ga", 0.3369, 0.1668, 0.6302], ["Ga", 0.5034, 0.5003, 0.6353], ["Ga", 0.6669, 0.8276, 0.6366], ["Ga", 0.5099, 0.0028, 0.6353], ["Ga", 0.6662, 0.3338, 0.6333], ["Ga", 0.8285, 0.67, 0.6315], ["Ga", 0.8395, 0.1724, 0.6353], ["N", 0.1685, 0.667, 0.6194], ["N", 0.3362, 0.9955, 0.6212], ["N", 0.1658, 0.1639, 0.6183], ["N", 0.3367, 0.5044, 0.6214], ["N", 0.5065, 0.8367, 0.6196], ["N", 0.5028, 0.3362, 0.6182], ["N", 0.6608, 0.6646, 0.6179], ["N", 0.8345, 0.9997, 0.6226], ["N", 0.6726, 0.1703, 0.6195], ["N", 0.8367, 0.503, 0.6214], ["N", 0.0026, 0.8344, 0.6186], ["N", 0.0022, 0.3344, 0.6184], ["Ga", 0.167, 0.6666, 0.5756], ["Ga", 0.334, 0.9982, 0.576], ["Ga", 0.1656, 0.1658, 0.5748], ["Ga", 0.3348, 0.5015, 0.5762], ["Ga", 0.5014, 0.834, 0.5759], ["Ga", 0.5011, 0.335, 0.5749], ["Ga", 0.6649, 0.6666, 0.575], ["Ga", 0.8329, 0.9996, 0.5768], ["Ga", 0.6675, 0.1668, 0.5757], ["Ga", 0.8341, 0.5003, 0.576], ["Ga", 0.001, 0.8341, 0.575], ["Ga", 0.9996, 0.3332, 0.575], ["N", 0.0, 0.5, 0.561], ["N", 0.1667, 0.8333, 0.561], ["N", 0.0, 0.0, 0.561], ["N", 0.1667, 0.3333, 0.561], ["N", 0.3333, 0.6667, 0.561], ["N", 0.3333, 0.1667, 0.561], ["N", 0.5, 0.5, 0.561], ["N", 0.6667, 0.8333, 0.561], ["N", 0.5, 0.0, 0.561], ["N", 0.6667, 0.3333, 0.561], ["N", 0.8333, 0.6667, 0.561], ["N", 0.8333, 0.1667, 0.561], ["Ga", 0.0, 0.5, 0.5168], ["Ga", 0.1667, 0.8333, 0.5168], ["Ga", 0.0, 0.0, 0.5168], ["Ga", 0.1667, 0.3333, 0.5168], ["Ga", 0.3333, 0.6667, 0.5168], ["Ga", 0.3333, 0.1667, 0.5168], ["Ga", 0.5, 0.5, 0.5168], ["Ga", 0.6667, 0.8333, 0.5168], ["Ga", 0.5, 0.0, 0.5168], ["Ga", 0.6667, 0.3333, 0.5168], ["Ga", 0.8333, 0.6667, 0.5168], ["Ga", 0.8333, 0.1667, 0.5168], ["N", 0.1667, 0.6667, 0.5023], ["N", 0.3333, 1.0, 0.5023], ["N", 0.1667, 0.1667, 0.5023], ["N", 0.3333, 0.5, 0.5023], ["N", 0.5, 0.8333, 0.5023], ["N", 0.5, 0.3333, 0.5023], ["N", 0.6667, 0.6667, 0.5023], ["N", 0.8333, 1.0, 0.5023], ["N", 0.6667, 0.1667, 0.5023], ["N", 0.8333, 0.5, 0.5023], ["N", 0.0, 0.8333, 0.5023], ["N", 1.0, 0.3333, 0.5023], ["Ga", 0.1667, 0.6667, 0.4581], ["Ga", 0.3333, 1.0, 0.4581], ["Ga", 0.1667, 0.1667, 0.4581], ["Ga", 0.3333, 0.5, 0.4581], ["Ga", 0.5, 0.8333, 0.4581], ["Ga", 0.5, 0.3333, 0.4581], ["Ga", 0.6667, 0.6667, 0.4581], ["Ga", 0.8333, 1.0, 0.4581], ["Ga", 0.6667, 0.1667, 0.4581], ["Ga", 0.8333, 0.5, 0.4581], ["Ga", 0.0, 0.8333, 0.4581], ["Ga", 1.0, 0.3333, 0.4581], ["N", 0.0, 0.5, 0.4436], ["N", 0.1667, 0.8333, 0.4436], ["N", 0.0, 0.0, 0.4436], ["N", 0.1667, 0.3333, 0.4436], ["N", 0.3333, 0.6667, 0.4436], ["N", 0.3333, 0.1667, 0.4436], ["N", 0.5, 0.5, 0.4436], ["N", 0.6667, 0.8333, 0.4436], ["N", 0.5, 0.0, 0.4436], ["N", 0.6667, 0.3333, 0.4436], ["N", 0.8333, 0.6667, 0.4436], ["N", 0.8333, 0.1667, 0.4436], ["Ga", 0.0, 0.5, 0.3994], ["Ga", 0.1667, 0.8333, 0.3994], ["Ga", 0.0, 0.0, 0.3994], ["Ga", 0.1667, 0.3333, 0.3994], ["Ga", 0.3333, 0.6667, 0.3994], ["Ga", 0.3333, 0.1667, 0.3994], ["Ga", 0.5, 0.5, 0.3994], ["Ga", 0.6667, 0.8333, 0.3994], ["Ga", 0.5, 0.0, 0.3994], ["Ga", 0.6667, 0.3333, 0.3994], ["Ga", 0.8333, 0.6667, 0.3994], ["Ga", 0.8333, 0.1667, 0.3994], ["N", 0.1667, 0.6667, 0.3849], ["N", 0.3333, 1.0, 0.3849], ["N", 0.1667, 0.1667, 0.3849], ["N", 0.3333, 0.5, 0.3849], ["N", 0.5, 0.8333, 0.3849], ["N", 0.5, 0.3333, 0.3849], ["N", 0.6667, 0.6667, 0.3849], ["N", 0.8333, 1.0, 0.3849], ["N", 0.6667, 0.1667, 0.3849], ["N", 0.8333, 0.5, 0.3849], ["N", 0.0, 0.8333, 0.3849], ["N", 1.0, 0.3333, 0.3849], ["H", 0.3333, 1.0, 0.3619], ["H", 0.1667, 0.1667, 0.3619], ["H", 0.3333, 0.5, 0.3619], ["H", 0.5, 0.8333, 0.3619], ["H", 0.6667, 0.6667, 0.3619], ["H", 0.6667, 0.1667, 0.3619], ["H", 0.8333, 0.5, 0.3619], ["H", 0.0, 0.8333, 0.3619], ["H", 1.0, 0.3333, 0.3619], ["Ga", 0.9985, 0.5019, 0.0041], ["Ga", 0.1661, 0.835, 0.0019], ["Ga", 0.9972, 0.9978, 0.9999], ["Ga", 0.1629, 0.3316, 0.9996], ["Ga", 0.3319, 0.6683, 0.0019], ["Ga", 0.3268, 0.163, 0.999], ["Ga", 0.4951, 0.4987, 0.9975], ["Ga", 0.6639, 0.8269, 0.9988], ["Ga", 0.4973, 0.0013, 0.9961], ["Ga", 0.6679, 0.335, 0.0018], ["Ga", 0.8323, 0.6643, 0.0023], ["Ga", 0.8295, 0.1657, 0.9994], ["N", 0.169, 0.671, 0.0166], ["N", 0.3354, 0.0019, 0.0138], ["N", 0.1624, 0.1659, 0.0145], ["N", 0.3305, 0.4981, 0.0144], ["N", 0.502, 0.8377, 0.0129], ["N", 0.4954, 0.3322, 0.0127], ["N", 0.6619, 0.6608, 0.0144], ["N", 0.829, 0.9967, 0.0132], ["N", 0.6621, 0.162, 0.0142], ["N", 0.832, 0.5003, 0.017], ["N", 0.9985, 0.8346, 0.0158], ["N", 0.9966, 0.3311, 0.0146], ["Ga", 0.1677, 0.6679, 0.0597], ["Ga", 0.3349, 0.0008, 0.0582], ["Ga", 0.1661, 0.1666, 0.0584], ["Ga", 0.3332, 0.4992, 0.0584], ["Ga", 0.5011, 0.8353, 0.0578], ["Ga", 0.4989, 0.3336, 0.0577], ["Ga", 0.6655, 0.6654, 0.0584], ["Ga", 0.8327, 0.9993, 0.0579], ["Ga", 0.6656, 0.165, 0.0582], ["Ga", 0.833, 0.5002, 0.06], ["Ga", 1.0, 0.8339, 0.0592], ["Ga", 0.9997, 0.3323, 0.0587], ["N", 0.0, 0.5, 0.0732], ["N", 0.1667, 0.8333, 0.0732], ["N", 0.0, 0.0, 0.0732], ["N", 0.1667, 0.3333, 0.0732], ["N", 0.3333, 0.6667, 0.0732], ["N", 0.3333, 0.1667, 0.0732], ["N", 0.5, 0.5, 0.0732], ["N", 0.6667, 0.8333, 0.0732], ["N", 0.5, 0.0, 0.0732], ["N", 0.6667, 0.3333, 0.0732], ["N", 0.8333, 0.6667, 0.0732], ["N", 0.8333, 0.1667, 0.0732], ["Ga", 0.0, 0.5, 0.1174], ["Ga", 0.1667, 0.8333, 0.1174], ["Ga", 0.0, 0.0, 0.1174], ["Ga", 0.1667, 0.3333, 0.1174], ["Ga", 0.3333, 0.6667, 0.1174], ["Ga", 0.3333, 0.1667, 0.1174], ["Ga", 0.5, 0.5, 0.1174], ["Ga", 0.6667, 0.8333, 0.1174], ["Ga", 0.5, 0.0, 0.1174], ["Ga", 0.6667, 0.3333, 0.1174], ["Ga", 0.8333, 0.6667, 0.1174], ["Ga", 0.8333, 0.1667, 0.1174], ["N", 0.1667, 0.6667, 0.1319], ["N", 0.3333, 1.0, 0.1319], ["N", 0.1667, 0.1667, 0.1319], ["N", 0.3333, 0.5, 0.1319], ["N", 0.5, 0.8333, 0.1319], ["N", 0.5, 0.3333, 0.1319], ["N", 0.6667, 0.6667, 0.1319], ["N", 0.8333, 1.0, 0.1319], ["N", 0.6667, 0.1667, 0.1319], ["N", 0.8333, 0.5, 0.1319], ["N", 0.0, 0.8333, 0.1319], ["N", 1.0, 0.3333, 0.1319], ["Ga", 0.1667, 0.6667, 0.1761], ["Ga", 0.3333, 1.0, 0.1761], ["Ga", 0.1667, 0.1667, 0.1761], ["Ga", 0.3333, 0.5, 0.1761], ["Ga", 0.5, 0.8333, 0.1761], ["Ga", 0.5, 0.3333, 0.1761], ["Ga", 0.6667, 0.6667, 0.1761], ["Ga", 0.8333, 1.0, 0.1761], ["Ga", 0.6667, 0.1667, 0.1761], ["Ga", 0.8333, 0.5, 0.1761], ["Ga", 0.0, 0.8333, 0.1761], ["Ga", 1.0, 0.3333, 0.1761], ["N", 0.0, 0.5, 0.1906], ["N", 0.1667, 0.8333, 0.1906], ["N", 0.0, 0.0, 0.1906], ["N", 0.1667, 0.3333, 0.1906], ["N", 0.3333, 0.6667, 0.1906], ["N", 0.3333, 0.1667, 0.1906], ["N", 0.5, 0.5, 0.1906], ["N", 0.6667, 0.8333, 0.1906], ["N", 0.5, 0.0, 0.1906], ["N", 0.6667, 0.3333, 0.1906], ["N", 0.8333, 0.6667, 0.1906], ["N", 0.8333, 0.1667, 0.1906], ["Ga", 0.0, 0.5, 0.2348], ["Ga", 0.1667, 0.8333, 0.2348], ["Ga", 0.0, 0.0, 0.2348], ["Ga", 0.1667, 0.3333, 0.2348], ["Ga", 0.3333, 0.6667, 0.2348], ["Ga", 0.3333, 0.1667, 0.2348], ["Ga", 0.5, 0.5, 0.2348], ["Ga", 0.6667, 0.8333, 0.2348], ["Ga", 0.5, 0.0, 0.2348], ["Ga", 0.6667, 0.3333, 0.2348], ["Ga", 0.8333, 0.6667, 0.2348], ["Ga", 0.8333, 0.1667, 0.2348], ["N", 0.1667, 0.6667, 0.2493], ["N", 0.3333, 1.0, 0.2493], ["N", 0.1667, 0.1667, 0.2493], ["N", 0.3333, 0.5, 0.2493], ["N", 0.5, 0.8333, 0.2493], ["N", 0.5, 0.3333, 0.2493], ["N", 0.6667, 0.6667, 0.2493], ["N", 0.8333, 1.0, 0.2493], ["N", 0.6667, 0.1667, 0.2493], ["N", 0.8333, 0.5, 0.2493], ["N", 0.0, 0.8333, 0.2493], ["N", 1.0, 0.3333, 0.2493], ["H", 0.3333, 1.0, 0.2723], ["H", 0.1667, 0.1667, 0.2723], ["H", 0.3333, 0.5, 0.2723], ["H", 0.5, 0.8333, 0.2723], ["H", 0.6667, 0.6667, 0.2723], ["H", 0.6667, 0.1667, 0.2723], ["H", 0.8333, 0.5, 0.2723], ["H", 0.0, 0.8333, 0.2723], ["H", 1.0, 0.3333, 0.2723], ["O", 0.849, 0.9587, 0.908], ["Al", 0.3982, 0.9627, 0.9164], ["O", 0.8382, 0.7445, 0.8171], ["O", 0.8393, 0.3873, 0.7235], ["O", 0.1879, 0.5025, 0.7197], ["O", 0.8124, 0.1576, 0.8998], ["O", 0.2397, 0.4143, 0.8318], ["O", 0.5593, 0.7924, 0.9052], ["O", 0.7048, 0.3391, 0.9625], ["O", 0.2029, 0.6428, 0.8535], ["O", 0.3136, 0.2455, 0.8133], ["O", 0.063, 0.1001, 0.85], ["Hf", 0.6977, 0.963, 0.8786], ["Al", 0.9106, 0.3331, 0.8846], ["Hf", 0.8055, 0.7762, 0.9287], ["O", 0.7945, 0.5434, 0.7704], ["O", 0.9923, 0.9925, 0.9574], ["O", 0.8266, 0.1614, 0.9571], ["Al", 0.1753, 0.1665, 0.6879], ["Al", 0.5914, 0.9533, 0.8168], ["O", 0.0487, 0.3488, 0.9072], ["Al", 0.3249, 0.5618, 0.7486], ["O", 0.0701, 0.6585, 0.803], ["Hf", 0.7825, 0.9735, 0.7686], ["O", 0.0636, 0.6103, 0.9129], ["O", 0.3389, 0.6647, 0.9604], ["Al", 0.4801, 0.6678, 0.9382], ["Hf", 0.2358, 0.7859, 0.773], ["Al", 0.0418, 0.3452, 0.6967], ["O", 0.527, 0.1818, 0.7234], ["Hf", 0.5275, 0.0886, 0.7641], ["O", 0.9242, 0.0128, 0.8008], ["Al", 0.8298, 0.2497, 0.8175], ["O", 0.5887, 0.5254, 0.8065], ["O", 0.8575, 0.6708, 0.9612], ["O", 0.8653, 0.2193, 0.6765], ["O", 0.6232, 0.7966, 0.6778], ["O", 0.0298, 0.5434, 0.9642], ["O", 0.8655, 0.6813, 0.7165], ["Hf", 0.7073, 0.2092, 0.702], ["O", 0.3346, 0.5626, 0.9113], ["O", 0.344, 0.7342, 0.6746], ["O", 0.3372, 0.8127, 0.731], ["O", 0.5081, 0.6168, 0.8485], ["Al", 0.9696, 0.811, 0.6891], ["O", 0.5457, 0.0861, 0.8941], ["O", 0.5081, 0.2602, 0.7767], ["O", 0.4835, 0.6724, 0.728], ["O", 0.2826, 0.235, 0.7202], ["O", 0.7781, 0.3733, 0.8122], ["Al", 0.1438, 0.9864, 0.9379], ["Al", 0.6095, 0.4494, 0.7731], ["O", 0.5008, 0.0216, 0.952], ["Al", 0.6594, 0.7105, 0.8237], ["O", 0.1546, 0.8439, 0.9604], ["O", 0.0459, 0.4946, 0.675], ["Al", 0.7548, 0.5023, 0.8837], ["Hf", 0.8698, 0.5779, 0.8153], ["O", 0.4646, 0.4955, 0.9548], ["O", 0.2703, 0.6255, 0.7808], ["O", 0.0417, 0.9945, 0.6781], ["Hf", 0.6658, 0.6717, 0.7086], ["Hf", 0.5118, 0.853, 0.7049], ["O", 0.9995, 0.3033, 0.7973], ["Al", 0.887, 0.5566, 0.7379], ["O", 0.8154, 0.7415, 0.6682], ["Hf", 0.393, 0.6859, 0.8732], ["O", 0.5325, 0.4993, 0.6769], ["Al", 0.318, 0.1622, 0.7804], ["Al", 0.1738, 0.2634, 0.7451], ["O", 0.7058, 0.1079, 0.7864], ["Al", 0.936, 0.9151, 0.8363], ["Hf", 0.3602, 0.318, 0.9276], ["O", 0.1463, 0.1322, 0.9106], ["O", 0.2482, 0.9764, 0.906], ["Hf", 0.4834, 0.3196, 0.7019], ["O", 0.9609, 0.3676, 0.8475], ["O", 0.1056, 0.7824, 0.6759], ["O", 0.9103, 0.602, 0.8616], ["O", 0.6432, 0.8362, 0.7976], ["O", 0.3318, 0.1877, 0.6707], ["O", 0.7665, 0.8627, 0.8523], ["Hf", 0.9719, 0.1497, 0.9276], ["O", 0.3039, 0.003, 0.7688], ["O", 0.149, 0.1344, 0.7713], ["Hf", 0.1733, 0.6645, 0.7019], ["O", 0.2949, 0.4079, 0.7645], ["O", 0.508, 0.2714, 0.9188], ["O", 0.6497, 0.7744, 0.958], ["O", 0.5163, 0.8651, 0.8508], ["O", 0.5809, 0.4779, 0.7338], ["O", 0.5603, 0.0199, 0.6757], ["Hf", 0.1116, 0.2098, 0.8117], ["Hf", 0.6802, 0.2072, 0.9325], ["O", 0.7614, 0.8468, 0.7356], ["O", 0.0007, 0.8055, 0.916], ["O", 0.0785, 0.8922, 0.8558], ["O", 0.3683, 0.3771, 0.886], ["O", 0.1472, 0.2988, 0.6725], ["O", 0.729, 0.0949, 0.8404], ["O", 0.3551, 0.158, 0.861], ["O", 0.4448, 0.918, 0.7929], ["O", 0.1482, 0.331, 0.9571], ["O", 0.0241, 0.2187, 0.7246], ["Al", 0.0123, 0.6819, 0.9445], ["O", 0.321, 0.8031, 0.8974], ["Hf", 0.1601, 0.5117, 0.9353], ["Hf", 0.4323, 0.4002, 0.8438], ["Hf", 0.133, 0.5025, 0.8187], ["O", 0.2857, 0.1443, 0.9581], ["O", 0.7878, 0.3738, 0.9006], ["O", 0.0736, 0.6711, 0.7409], ["Hf", 0.1205, 0.7578, 0.8805], ["Al", 0.5082, 0.22, 0.8807], ["O", 0.6409, 0.0275, 0.7325], ["Al", 0.1826, 0.0662, 0.8744], ["O", 0.7158, 0.6146, 0.9034], ["O", 0.6402, 0.3144, 0.6747], ["O", 0.6061, 0.3859, 0.8614]]}, "definitions": "The barrier for holes is the channel's valence edge less the insulator's, and that for electrons is the insulator's conduction edge less the channel's. By our own rule, the glass's valence edge passes over one filled level for every 20 anions, which in oxides usually puts it 0.2 to 0.7 eV under the highest, and with nitrogen can put it further. Its conduction edge passes over up to as many empty levels that are spread over fewer than ten atoms.", "run_times": ["r²SCAN and HSE06 on the channel's crystal (4 atoms): 11 s on 16 vCPUs (Intel Xeon).", "melt, quench and vibrations of the glass with PET-MAD, 6 runs (110 atoms): 1,183 to 3,055 s each on 4 vCPUs (AMD EPYC, Intel Xeon).", "r²SCAN relaxation of the glass in the DFT code, 6 runs (110 atoms): 103 to 421 s each on 16 vCPUs (AMD EPYC, Intel Xeon).", "levels of the glass in the DFT code, once with HSE06 and twice with dielectric-dependent PBE0, 6 runs (110 atoms): 289 to 497 s each on 16 vCPUs (AMD EPYC).", "melt and quench of the insulator on the channel with PET-MAD, 10 runs (287 atoms): 749 to 2,307 s each on 16 vCPUs (AMD EPYC, Intel Xeon).", "r²SCAN relaxation of the stack in the DFT code, 10 runs (377 atoms): 410 to 819 s each on 16 vCPUs (AMD EPYC, Intel Xeon)."]}